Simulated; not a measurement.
{"material": "amorphous SiO₂/largely crystalline HfO₂ with an oxide layer of 75% Lu and 25% Ho", "family": "dipole layers between amorphous silica and largely crystalline hafnia", "design": {"dopant": "Ho", "codopant": "Lu", "share": 75}, "added_cations_1e14_per_cm2": {"Ho": 1.81, "Lu": 5.44}, "method": "Learned potentials made this structure. NEP89 quenched the two films, and PET-MAD relaxed them, and then, with every mass set to 25 u, melted the middle of the stack at 5000 K, held it at 3200 K for 4.5 ps, cooled it to 1400 K in 9 ps and then to 100 K, and relaxed it. r²SCAN in our DFT code at 500 eV (PAW, Γ point, dipole correction) then relaxed it for up to 12 steps, towards 0.12 eV/Å. Atoms tagged 0 stayed where the potentials put them, and those tagged 2 moved as one body. The undoped stacks' and crystalline oxides' values were calculated beforehand in our DFT code, with the same PAW files. A threshold shift is the vacuum step of a blank, which is the same stack with a layer of HfO₂, less this stack's. The learned potential is poor for open 4f shells, so it melted Y in place of Ho, and only the DFT relaxation tells the two apart. There Ho is trivalent, with its 4f electrons held in the core, so their levels are left out of the gap.", "check_against_measurements": "This method missed its check: for six elements, differences between mean shifts were 0.32 V off, where 0.25 was allowed and predicting no change gives 0.44. That supports a large change's direction, and not its size. The other quantities are unchecked. No measured shift was compared for Ho. No measured shift was compared for Lu.", "limits": "There is no silicon channel, gate metal or fixed charge, and the layer was put at the interface by hand. The potentials have no explicit long-range electrostatics. PET-MAD's energies favour large dipoles more than r²SCAN's do, so it probably exaggerates differences between layers. The slab's free faces can set its gap. The melt's height is fixed by an assumed volume for each oxide, which the added thickness mostly repeats.", "note": "This is one small glass. Its step scatters from glass to glass by 0.6 to 1.2 V, depending on the layer, so only the mean of many is a prediction. A state's shares are as our DFT code divides it among the atoms, and another division would give other shares.", "caution": "Some of these results are doubtful; see the notes after them.", "zero_of_the_shifts": "The blank only adds HfO₂ to HfO₂, which should shift nothing, yet its vacuum step lies 0.26 ± 0.05 V from that of the stack with no layer, for an unknown cause. So the zero of these shifts is unsure by about that much, and those from the blank were mostly more negative than the measured ones. This layer's mean shift is negative from the blank and positive from the stack with no layer, so the calculation doesn't show which way it moves a threshold.", "threshold_shift_of_all_cells_V": {"mean": -0.136, "standard_error": 0.077, "cells": 128, "mean_from_the_stack_with_no_layer": 0.129}, "r2SCAN": {"vacuum_step_hafnia_less_silica_eV": -1.865, "slab_gap_eV": 3.767, "highest_filled_state_shares": {"O": 0.91, "Si": 0.02, "Hf": 0.0, "Lu": 0.06, "Ho": 0.0}, "lowest_empty_state_shares": {"O": 0.42, "Si": 0.0, "Hf": 0.58, "Lu": 0.0, "Ho": 0.0}, "threshold_shift_V": 0.949, "largest_force_left_eV_per_angstrom": 0.057, "dopants": {"Ho": {"effective_coordination_number": 5.13, "oxygen_bond_angstrom": 2.245, "share_of_its_oxygens_on_Si": 0.45, "share_of_its_oxygens_on_Hf": 0.64}, "Lu": {"effective_coordination_number": 5.18, "oxygen_bond_angstrom": 2.216, "share_of_its_oxygens_on_Si": 0.67, "share_of_its_oxygens_on_Hf": 0.46}}, "Si_O_Si_bridges": 37, "oxygens_on_one_Si": 22, "O_O_bonds": 0}, "structure_from_the_learned_potentials": {"cell_angstrom": [10.5, 10.5, 30.0], "elements": "O O O O O O O O O O Si O O Si O Si O Si Si Si O O Si O Si Si O O O O O O O O O Si Si Si Si O O O O Si Si Si Si O O O O O O Si O Si Si Si O Si Si O O O Si O O O O O O O O O Hf O O Hf O O O O Hf Hf O Hf Hf O O O O O O O Hf Hf Hf O O O Hf O O O O Hf O O O O O Hf Hf O O O O Hf O O O Hf Hf O O Hf Hf O O O Hf O Hf O O Hf Hf O Hf O Hf O O O Lu O O O Ho O O Lu O O O Lu O O Lu O Lu Lu Ho O", "tags": "11111101011001100110110011000111111010000000110010101101010001010100000021221212222211112112111112211221111222121222221121212211222221111121221111111111111111111111", "positions_angstrom": [[0.334, 5.394, 13.721], [4.286, 4.908, 16.082], [0.193, 0.751, 11.254], [1.811, 0.395, 9.585], [10.418, 2.67, 13.567], [0.916, 0.592, 14.956], [4.453, 9.65, 7.232], [6.476, 6.616, 16.811], [8.537, 1.467, 6.783], [9.072, 6.842, 11.285], [3.487, 8.866, 14.199], [7.376, 3.233, 5.47], [0.946, 4.693, 7.472], [2.897, 5.023, 15.242], [5.92, 0.11, 11.057], [6.876, 3.673, 9.394], [5.668, 2.308, 6.995], [6.529, 9.259, 11.719], [1.645, 1.75, 10.534], [7.638, 4.477, 6.511], [7.547, 4.721, 10.429], [6.969, 2.126, 9.877], [7.037, 1.801, 6.256], [3.736, 7.984, 9.291], [4.54, 1.419, 16.842], [0.247, 10.398, 9.81], [4.227, 7.091, 6.884], [0.634, 2.072, 7.064], [2.06, 8.692, 7.366], [10.355, 8.767, 13.004], [9.916, 4.372, 11.416], [7.14, 3.939, 15.994], [8.192, 9.244, 11.71], [5.399, 0.044, 17.175], [8.497, 4.217, 13.756], [10.15, 5.696, 7.496], [9.032, 8.002, 12.421], [1.544, 3.213, 7.802], [5.978, 0.838, 9.643], [6.539, 0.26, 5.879], [0.088, 8.867, 9.198], [5.784, 6.479, 8.861], [7.687, 3.846, 8.009], [4.573, 2.698, 8.121], [4.238, 6.232, 12.834], [4.891, 7.113, 10.078], [0.469, 8.68, 7.616], [9.09, 5.178, 6.371], [4.242, 6.096, 11.177], [5.279, 3.87, 9.036], [5.955, 8.033, 10.863], [10.352, 9.984, 6.84], [2.414, 2.114, 11.852], [8.029, 6.514, 17.536], [9.738, 0.863, 8.971], [9.996, 4.201, 13.063], [5.798, 6.813, 7.254], [9.035, 5.421, 10.518], [4.536, 1.378, 9.077], [9.944, 0.983, 7.37], [3.575, 8.362, 7.702], [3.571, 7.704, 13.075], [6.461, 5.6, 6.425], [2.906, 1.364, 17.088], [6.073, 9.755, 7.095], [6.191, 9.231, 13.246], [9.519, 5.755, 8.989], [6.605, 8.215, 6.943], [3.15, 3.108, 7.461], [6.627, 10.364, 8.511], [1.504, 2.949, 9.389], [10.481, 7.232, 7.099], [4.544, 1.356, 22.712], [1.958, 6.177, 15.895], [1.041, 8.077, 24.102], [1.039, 9.331, 22.519], [8.037, 0.141, 18.77], [6.29, 5.493, 23.001], [2.5, 3.041, 19.38], [1.044, 6.606, 22.714], [6.29, 4.118, 24.472], [8.038, 9.333, 22.519], [9.791, 5.494, 23.002], [4.543, 2.826, 24.103], [2.908, 5.194, 20.891], [9.769, 1.244, 19.091], [1.468, 9.912, 16.601], [5.564, 8.285, 19.53], [8.041, 6.608, 22.712], [10.359, 2.26, 17.266], [2.642, 0.113, 20.939], [1.044, 4.08, 22.522], [8.319, 7.702, 18.537], [0.785, 10.439, 18.569], [5.787, 4.582, 17.281], [1.199, 9.291, 20.323], [4.428, 9.782, 20.463], [2.793, 1.678, 24.529], [2.791, 4.119, 24.48], [0.789, 7.548, 19.523], [0.99, 4.365, 20.308], [9.786, 1.679, 24.529], [2.793, 6.929, 24.53], [3.175, 8.128, 20.55], [3.735, 6.635, 18.262], [1.723, 7.002, 17.846], [6.271, 2.892, 20.665], [6.29, 9.369, 24.477], [8.041, 1.361, 22.703], [4.541, 6.608, 22.71], [4.872, 4.586, 19.179], [9.789, 0.243, 23.002], [4.238, 3.219, 20.44], [6.29, 6.927, 24.529], [9.791, 6.929, 24.528], [4.547, 9.332, 22.517], [4.538, 4.081, 22.521], [2.791, 0.243, 23.002], [1.138, 4.94, 18.302], [9.664, 5.173, 20.813], [1.04, 1.356, 22.719], [4.44, 6.528, 20.127], [4.543, 8.077, 24.101], [4.522, 1.243, 19.704], [2.791, 9.37, 24.471], [8.041, 2.827, 24.098], [6.535, 1.427, 19.234], [6.368, 10.485, 20.853], [8.041, 4.085, 22.516], [6.296, 1.676, 24.526], [8.04, 8.078, 24.103], [9.79, 4.121, 24.473], [6.293, 0.241, 23.001], [0.105, 2.636, 20.186], [2.851, 8.892, 17.66], [1.654, 3.05, 17.511], [7.806, 4.338, 20.325], [4.703, 8.701, 15.302], [1.041, 2.829, 24.106], [7.625, 5.175, 18.46], [2.792, 5.491, 23.006], [9.786, 9.37, 24.474], [9.87, 10.282, 20.753], [5.461, 2.516, 17.677], [9.934, 0.436, 13.39], [8.174, 2.665, 19.148], [3.237, 5.158, 13.648], [8.994, 6.245, 16.271], [7.937, 8.955, 20.182], [4.684, 1.758, 15.256], [5.686, 6.028, 13.436], [4.905, 8.266, 17.32], [3.669, 10.404, 13.713], [8.53, 7.343, 13.81], [2.158, 3.574, 15.575], [5.952, 0.041, 14.749], [2.056, 8.714, 14.946], [6.319, 5.716, 20.92], [7.337, 5.794, 14.628], [0.409, 8.251, 16.794], [8.797, 2.764, 15.375], [0.176, 7.191, 14.817], [2.597, 1.791, 14.019], [8.119, 0.926, 14.594]]}, "structure_after_r2SCAN": {"cell_angstrom": [10.5, 10.5, 30.0], "elements": "O O O O O O O O O O Si O O Si O Si O Si Si Si O O Si O Si Si O O O O O O O O O Si Si Si Si O O O O Si Si Si Si O O O O O O Si O Si Si Si O Si Si O O O Si O O O O O O O O O Hf O O Hf O O O O Hf Hf O Hf Hf O O O O O O O Hf Hf Hf O O O Hf O O O O Hf O O O O O Hf Hf O O O O Hf O O O Hf Hf O O Hf Hf O O O Hf O Hf O O Hf Hf O Hf O Hf O O O Lu O O O Ho O O Lu O O O Lu O O Lu O Lu Lu Ho O", "tags": "11111101011001100110110011000111111010000000110010101101010001010100000021221212222211112112111112211221111222121222221121212211222221111121221111111111111111111111", "positions_angstrom": [[0.243, 5.361, 13.652], [4.065, 4.928, 15.841], [0.233, 0.751, 11.223], [1.828, 0.395, 9.542], [10.306, 2.647, 13.446], [0.745, 0.569, 14.774], [4.453, 9.65, 7.232], [6.28, 6.662, 16.541], [8.537, 1.467, 6.783], [9.042, 6.851, 11.201], [3.352, 8.906, 14.005], [7.376, 3.233, 5.47], [0.946, 4.693, 7.472], [2.672, 5.037, 15.019], [5.872, 0.105, 11.054], [6.876, 3.673, 9.394], [5.668, 2.308, 6.995], [6.495, 9.244, 11.669], [1.663, 1.746, 10.496], [7.638, 4.477, 6.511], [7.519, 4.734, 10.427], [6.972, 2.123, 9.885], [7.037, 1.801, 6.256], [3.736, 7.984, 9.291], [4.275, 1.464, 16.63], [0.272, 10.4, 9.779], [4.227, 7.091, 6.884], [0.634, 2.072, 7.064], [2.06, 8.692, 7.366], [10.298, 8.782, 12.882], [9.912, 4.357, 11.326], [6.913, 3.955, 15.779], [8.156, 9.279, 11.582], [5.185, 0.135, 17.037], [8.397, 4.233, 13.584], [10.15, 5.696, 7.496], [8.981, 8.031, 12.29], [1.544, 3.213, 7.802], [5.978, 0.838, 9.643], [6.539, 0.26, 5.879], [0.088, 8.867, 9.198], [5.784, 6.479, 8.861], [7.687, 3.846, 8.009], [4.573, 2.698, 8.121], [4.087, 6.23, 12.701], [4.868, 7.092, 10.051], [0.469, 8.68, 7.616], [9.09, 5.178, 6.371], [4.163, 6.05, 11.068], [5.279, 3.87, 9.036], [5.926, 7.995, 10.861], [10.352, 9.984, 6.84], [2.445, 2.157, 11.784], [7.807, 6.557, 17.309], [9.738, 0.863, 8.971], [9.921, 4.182, 12.961], [5.798, 6.813, 7.254], [9.012, 5.414, 10.479], [4.536, 1.378, 9.077], [9.944, 0.983, 7.37], [3.575, 8.362, 7.702], [3.467, 7.727, 12.906], [6.461, 5.6, 6.425], [2.644, 1.371, 16.842], [6.073, 9.755, 7.095], [6.221, 9.19, 13.207], [9.519, 5.755, 8.989], [6.605, 8.215, 6.943], [3.15, 3.108, 7.461], [6.627, 10.364, 8.511], [1.504, 2.949, 9.389], [10.481, 7.232, 7.099], [4.204, 1.378, 22.399], [1.782, 6.206, 15.704], [0.702, 8.099, 23.788], [0.7, 9.353, 22.205], [7.736, 0.152, 18.484], [5.951, 5.514, 22.688], [2.172, 3.057, 19.135], [0.704, 6.628, 22.401], [5.95, 4.14, 24.158], [7.698, 9.355, 22.206], [9.452, 5.516, 22.688], [4.204, 2.847, 23.79], [2.58, 5.247, 20.588], [9.451, 1.268, 18.808], [1.295, 9.929, 16.41], [5.318, 8.286, 19.304], [7.701, 6.63, 22.398], [10.08, 2.282, 16.997], [2.311, 0.121, 20.634], [0.705, 4.102, 22.208], [8.06, 7.774, 18.28], [0.47, 10.462, 18.302], [5.546, 4.629, 17.034], [0.875, 9.3, 20.026], [4.089, 9.797, 20.125], [2.454, 1.7, 24.216], [2.451, 4.141, 24.167], [0.519, 7.519, 19.291], [0.662, 4.429, 20.01], [9.447, 1.701, 24.216], [2.454, 6.951, 24.216], [2.876, 8.133, 20.262], [3.534, 6.659, 17.982], [1.516, 7.016, 17.631], [5.961, 2.887, 20.375], [5.951, 9.391, 24.164], [7.702, 1.383, 22.39], [4.202, 6.63, 22.397], [4.572, 4.603, 18.915], [9.449, 0.265, 22.689], [3.937, 3.224, 20.154], [5.95, 6.949, 24.215], [9.452, 6.951, 24.214], [4.208, 9.354, 22.203], [4.199, 4.102, 22.207], [2.451, 0.265, 22.688], [0.87, 4.967, 18.014], [9.335, 5.211, 20.526], [0.701, 1.378, 22.405], [4.164, 6.534, 19.869], [4.203, 8.099, 23.788], [4.186, 1.275, 19.404], [2.452, 9.392, 24.157], [7.702, 2.849, 23.784], [6.213, 1.429, 18.917], [6.027, 10.515, 20.546], [7.702, 4.107, 22.202], [5.956, 1.698, 24.213], [7.701, 8.1, 23.789], [9.45, 4.143, 24.16], [5.954, 0.262, 22.688], [-0.252, 2.705, 19.873], [2.673, 8.977, 17.552], [1.375, 3.069, 17.265], [7.5, 4.319, 20.034], [4.556, 8.804, 15.125], [0.702, 2.851, 23.793], [7.361, 5.235, 18.228], [2.453, 5.513, 22.693], [9.447, 9.392, 24.161], [9.536, 10.315, 20.464], [5.155, 2.595, 17.433], [9.754, 0.453, 13.243], [7.842, 2.677, 18.805], [3.033, 5.184, 13.442], [8.824, 6.244, 16.101], [7.602, 9.013, 19.903], [4.439, 1.784, 15.052], [5.515, 6.023, 13.342], [4.723, 8.288, 17.112], [3.54, 10.42, 13.466], [8.437, 7.369, 13.657], [1.947, 3.59, 15.37], [5.792, 0.123, 14.546], [1.952, 8.734, 14.794], [6.012, 5.714, 20.632], [7.213, 5.811, 14.435], [0.242, 8.261, 16.591], [8.603, 2.8, 15.227], [0.031, 7.218, 14.643], [2.423, 1.77, 13.881], [7.932, 0.974, 14.437]]}, "notes_on_the_results": {"known_limit": "Where our DFT code holds a lanthanide's 4f shell in the core, it uses pslibrary's PAW files with an added f projector. That projector was set by agreement with VASP, so a repeat in VASP isn't wholly independent. "}, "run_times": ["melt and quench of 2 cells with the learned potential PET-MAD, 64 runs (164 atoms): 2,231 to 6,120 s each on 4 vCPUs (AMD EPYC, Intel Xeon).", "r²SCAN relaxation in our DFT code, 128 runs (164 atoms): 119 to 1,340 s each on 16 vCPUs (AMD EPYC, Intel Xeon).", "HSE06 single point in our DFT code, 4 runs (164 atoms): 562 to 1,025 s each on 16 vCPUs (AMD EPYC, Intel Xeon)."]}